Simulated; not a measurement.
{"formula": "Li6NBr3", "space_group": "Fm-3m", "property": "spin–orbit splittings at the band edges", "method": {"name": "r²SCAN with spin–orbit coupling", "program": "dft", "known_error": "In our tests on 11 semiconductors with no atom heavier than tellurium, r²SCAN's split-off energies were typically 5% under the measured ones (in Carrier and Wei, arXiv:cond-mat/0403409), while its gaps are usually too narrow, and its spin splittings have had only one test against measurement (Sakano et al., arXiv:1205.3005)."}, "notes": ["The bands, and so the gap, were made self-consistent with spin–orbit coupling, with no atom moved.", "The crystal has an inversion, which with time reversal keeps every level twofold, so no band's spins are split.", "The remaining notes are on the crystal's structure and ground state.", "A real form can lie above another if it is made at high pressure or temperature. DFT can also misrank two forms, as r²SCAN puts rutile above anatase, and hcp Co above bcc.", "The gap in r²SCAN is typically 20 to 30% too narrow, by our tests."], "values": {"r²SCAN_gap_without_the_coupling_eV": 2.81, "r²SCAN_gap_with_the_coupling_eV": 2.8, "valence_top_at": "X", "conduction_bottom_at": "Γ", "valence_spin_splitting_meV": 0, "valence_spin_splitting_coefficient_α_eV_Å": 0, "conduction_spin_splitting_meV": 0, "conduction_spin_splitting_coefficient_α_eV_Å": 0}, "structure": {"cell": {"a": 8.961}, "sites": [["Li", "24e", 0.2112, 0, 0], ["N", "4a", 0, 0, 0], ["Br", "4b", 0.5, 0.5, 0.5], ["Br", "8c", 0.25, 0.25, 0.25]], "relaxed_in": "r²SCAN", "starting_structure": "a calculated one from the Materials Project"}, "ground_state": {"method": "r²SCAN", "program": "dft", "energy_above_hull_meV_per_atom": 60, "magnetic_order": "none"}, "notes_on_the_results": {"notes": ["Without the coupling, neither edge is a threefold level that lies clear of the other bands, so no split-off energy is given.", "The remaining notes are on the crystal's structure and ground state.", "Another structure of this formula, one from the Materials Project in space group Ibca, lies 52 meV per atom below the crystal."]}, "run_times": {"this_property": ["r²SCAN+SOC single point with band energies (10 atoms, 4×4×4 k-mesh, with a search for the band edges over many further k-points): 5 s on 16 vCPUs (AMD EPYC)."]}}